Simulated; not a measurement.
{"formula": "AlMo4S8", "space_group": "F-43m", "property": "vacancy", "of": {"defect": "Mo vacancy", "charge": 0}, "method": {"name": "r²SCAN supercell, relaxed in a fixed cell", "program": "dft", "known_error": "In 25 pure metals the vacancy's energy was 0.3 eV from the measured one on average and up to 1.1 eV off, and five vacancies other than O's in compounds with a gap were 0.2 to 1.1 eV too low; no alloy or metallic compound was checked, and of magnetic compounds only two oxides, whose O vacancies were 0.3 and 0.9 eV too high."}, "notes": ["It is in a ferromagnetic supercell of 78 atoms that repeats every 11.9 Å.", "In the compound the chemical potential of Mo is at most its element's, and wherever it is lower, the vacancy costs less by as much.", "Only the neutral defect was calculated, though in a crystal with a gap a charged one may cost less.", "The remaining notes are on the crystal's structure and ground state.", "r²SCAN can choose the wrong magnetic order, or give one to a crystal that really has none."], "caution": "The crystal's structure or ground state is in some doubt; see the notes after the results.", "values": {"formation_energy_with_its_atom_put_in_its_element_eV": 2.91, "the_same_with_no_atom_moved_eV": 3.53, "element_as": "bcc Mo (space group Im-3m)", "change_of_net_moment_muB": 0.0}, "structure": {"cell": {"a": 9.787}, "sites": [["Al", "4a", 0, 0, 0], ["Mo", "16e", 0.3984, 0.3984, 0.3984], ["S", "16e", 0.134, 0.134, 0.134], ["S", "16e", 0.6332, 0.6332, 0.6332]], "relaxed_in": "r²SCAN", "starting_structure": "a measured one from the Crystallography Open Database"}, "ground_state": {"method": "r²SCAN", "program": "dft", "energy_above_hull_meV_per_atom": 0, "magnetic_order": "ferromagnetic", "kind_of_order_is_decided_in_this_method": false}, "notes_on_the_results": {"notes": ["A magnetic order or a slight distortion makes its Mo atoms unlike, and this is the cheapest that was calculated.", "Relaxing moves the nearest atoms: 6 S by between 0.17 Å inwards and 0.10 Å outwards; 1 Mo by 0.05 Å outwards.", "The crystal's gap in r²SCAN is 0.32 eV, and the vacancy leaves 1.0 empty states in it, about 0.2 eV above the valence band.", "A learned potential (PET-OMat) gave DFT its first guesses, and found no other low minimum by pushing the atoms around this vacancy. 17 further starting structures for DFT had a new bond or two between the vacancy's anions, or one anion moved into the empty site. One of the first kind gave the lowest form, though those anions moved apart again. Also relaxed: Mo from its first guess, 0.02 eV higher (its largest move is S's 0.18 Å and its highest filled level lies about 0.1 eV above the valence band); another Mo, 0.10 eV higher (its largest move is S's 0.20 Å).", "The remaining notes are on the crystal's structure and ground state.", "The magnetic order is undecided, since the lowest states are too close to rank with confidence.", "A distortion to a lower symmetry strains the crystal by up to 1.2% and shifts atoms by up to 0.05 Å, which is averaged out in the structure that is given.", "In r²SCAN, a gap as narrow as this crystal's is often half the real one, or less."]}, "run_times": {"this_property": ["The learned potential PET-OMat, relaxations of a supercell with a vacancy (77 atoms, 2 defect positions): 52 s on 16 vCPUs (Intel Xeon).", "r²SCAN relaxation in a fixed cell, 20 runs (8 k-points, spin-polarised): from 85 s (77 atoms, 6 steps) to 14 min (77 atoms, 25 steps) on 16 vCPUs (Intel Xeon), summing to 2.1 h.", "r²SCAN single point, 45 runs (77 atoms, spin-polarised): from 41 s (8 k-points) to 5.9 min (36 k-points) on 16 vCPUs (Intel Xeon), summing to 62 min.", "r²SCAN single point, 2 runs (13 atoms, spin-polarised): 24 s (48 k-points) and 78 s (216 k-points) on 4 vCPUs (Intel Xeon).", "Together these used 50 vCPU-hours.", "Its runs, timed or not, include those on the perfect crystal, but not any shared ones behind its element's energy."]}}